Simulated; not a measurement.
{"formula": "TlHgIBr2", "space_group": "P2_1/m", "property": "Bader charges", "method": {"name": "r²SCAN+rVV10, with Bader's analysis of the density", "program": "our DFT code", "known_error": "In our tests on over 100 crystals, our DFT code's and VASP's mean charges of an element differed by 0.01 e in the median, and by about 0.3 e at most, in perchlorates, where our DFT code's match a calculation with all the electrons."}, "notes": ["A Bader charge is not an oxidation state: in a salt it's usually smaller, and in an alloy it also counts how the atoms share the space.", "Our own script averages the atoms' charges, and gives any maximum of the density on a bond between two like atoms of a non-metal or metalloid to those atoms.", "The values leave out spin–orbit coupling.", "The remaining notes are on the crystal's structure and ground state.", "Without spin–orbit coupling, the gap in r²SCAN+rVV10 of a halide of Tl or Pb is typically about 10% too narrow.", "With spin–orbit coupling a gap in r²SCAN+rVV10 is usually too narrow, so it needn't be nearer the real one than the gap without."], "caution": "The crystal's structure or ground state is in some doubt; see the notes after the results.", "values": {"mean_charges_e": {"Tl": 0.68, "Hg": 0.63, "I": -0.3, "Br": -0.5}, "mean_basin_volumes_Å3": {"Tl": 32.3, "Hg": 25.1, "I": 46.4, "Br": 36.0}}, "structure": {"cell": {"a": 8.242, "b": 6.081, "c": 7.156, "beta": 80.49}, "sites": [["Tl", "2e", 0.3779, 0.25, 0.2021], ["Hg", "2e", 0.0457, 0.25, 0.7027], ["I", "2e", 0.3722, 0.25, 0.7002], ["Br", "2e", 0.7577, 0.25, 0.9048], ["Br", "2e", 0.9836, 0.25, 0.333]], "relaxed_in": "r²SCAN+rVV10", "starting_structure": "a calculated one from the Alexandria database"}, "ground_state": {"method": "r²SCAN+rVV10", "program": "our DFT code", "energy_above_hull_meV_per_atom": 35, "magnetic_order": "none"}, "notes_on_the_results": {"notes": ["The remaining notes are on the crystal's structure and ground state.", "The crystal's relaxation moved far from the starting structure.", "The crystal's strongest bonds, judged by their lengths, formed layers before its relaxation, and now form a three-dimensional network."]}, "run_times": {"this_property": ["Our DFT code, r²SCAN+rVV10 single point with Bader charges (10 atoms, 120 k-points): 6 s on 16 vCPUs (AMD EPYC)."]}}